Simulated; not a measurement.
{"formula": "EuAg2GeSe4", "space_group": "I222", "property": "magnetic ground state among collinear orders", "method": {"name": "r²SCAN+rVV10", "program": "dft", "known_error": "On compounds whose moments are Eu's in our tests, it told rightly whether a magnet has a net moment or is an antiferromagnet in 40 of 65, gave a net moment to 25 of the 51 antiferromagnets, and gave moments to all 6 that have no magnetic order. Its competing phases and elements may have used any of our builds. Put on one zero, their energies agreed within 0.13 meV per atom in nine of ten, but about one magnetic run in fifty ended in another state."}, "notes": ["The moments are spins alone, and a site's is that within a sphere whose radius is about 0.4 of its atom's shortest bond.", "r²SCAN can make the volume of a compound of divalent Eu 5% too small.", "r²SCAN puts europium's filled 4f states too high, so the real gap may be much wider than r²SCAN's."], "caution": "Some of these results are doubtful; see the notes after them.", "structure": {"cell": {"a": 7.131, "b": 7.131, "c": 7.742}, "sites": [["Ag", "4i", 0, 0, 0.3098], ["Eu", "2b", 0.5, 0, 0], ["Ge", "2d", 0, 0.5, 0], ["Se", "8k", 0.1927, 0.3048, 0.8288]], "relaxed_in": "r²SCAN+rVV10", "starting_structure": "a calculated one from the Alexandria database"}, "values": {"magnetic_order": "antiferromagnetic", "kind_of_order_is_decided_in_this_method": true, "net_moment_μB_per_formula_unit": 0.0, "site_moments_μB": {"Eu": [6.9, -6.9]}, "list_of_orders": [{"order": "the ground state's order (spins opposed in all of the Eu–Eu pairs at 6.36 Å and none at 7.13 Å)", "energy_meV_per_magnetic_atom": -1.7}, {"order": "spins opposed in half of the Eu–Eu pairs at 6.36 Å and all at 7.13 Å", "energy_meV_per_magnetic_atom": -0.9}, {"order": "spins opposed in half of the Eu–Eu pairs at 6.36 Å and half at 7.13 Å", "energy_meV_per_magnetic_atom": -0.8}, {"order": "parallel spins", "energy_meV_per_magnetic_atom": 0}]}, "ground_state": {"method": "r²SCAN+rVV10", "program": "dft", "energy_above_hull_meV_per_atom": 6}, "notes_on_the_results": {"notes": ["By their coarse meshes of k-points, the list's energies can be several meV off.", "Spins are opposed in all of the Eu–Eu pairs at 6.36 Å and in none at 7.13 Å. The spins form alternating (001) layers, 3.9 Å apart. The pairs that Se bridges at over 140° are Eu–Se–Eu at 6.36 Å (151°), all opposed. With its spins parallel, the net moment is 7.00 μB per formula unit, which counts the spin outside the spheres too.", "This is the lowest state found from five collinear starts. The list's distances and energies, per Eu, are from rougher runs with fewer k-points, on the structure relaxed from parallel spins. With the full k-points, and relaxed only where that promised a gain, this state lies 1.6 meV per Eu below parallel spins. Relaxing this order promised next to no gain, so its structure is the one to which the parallel start relaxed."]}}